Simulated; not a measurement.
{"material": "amorphous La₀.₆Al₀.₄O₁.₅ on GaAs", "family": "amorphous insulators on silicon, germanium and other cubic channels", "design": {"channel": "GaAs", "host": "La", "guest": "Al", "share": 0.4, "nitrogen": 0}, "what": "one periodic stack of amorphous La₀.₆Al₀.₄O₁.₅ and GaAs(001), with two interfaces", "formula": "Al20Ga48La30As40O87", "method": "A stack is periodic, with two abrupt interfaces on GaAs(001), and has no native oxide, interlayer, hydrogen or fixed charge. Both of the channel's faces end in Ga. The insulator has just enough extra anions to take the electrons of the faces' cut bonds. The insulator was melted and quenched between the faces by the learned potential PET-MAD, with every mass set to 25 u, under restraints that keep the channel whole, its back bonds free of anions, the anions apart and the film unpolarised. Then r²SCAN relaxed it for up to about eight steps at one k-point, with the channel's inner planes held, and lined up the two sides by the potentials at their atoms. The insulator's edges are medians over 6 cells of the glass alone, which PET-MAD quenched and r²SCAN relaxed. They are from PBE0 with 1/ε∞ of exact exchange, in one snapshot of PET-MAD's zero-point and 300 K vibrations. The channel's edges are HSE06's at r²SCAN's lattice, with the valence edge raised as spin–orbit coupling raises r²SCAN's. The code is our DFT code, but for the channel's lattice and spin–orbit shift and the glass's ε∞, which are VASP's.", "check_against_measurements": {"summary": "This method failed its check, against internal photoemission from one group on 12 channels and photoemission from seven groups on silicon. Between channels, a change in the insulator's conduction edge over the channel's valence edge was 0.68 eV off (root mean square), where 0.5 was allowed and predicting no change gives 0.70. A change of insulator was 0.69 eV off for electrons, against 0.64, and 0.87 for holes, against 0.92. Without silica, both were about twice as far off as predicting no change. Against internal photoemission, the conduction edges of insulators other than silica lay 0.5 eV too low on silicon, on average, and 0.5 eV too high on germanium. Barriers for holes were 0.7 eV too high on average, and Al₂O₃'s and HfO₂'s on silicon 0.9 to 2.3 eV too high. Nine of the alloy channels weren't compared, SiGe among them. The channel's gap, which the barrier for electrons subtracts, is unchecked, as are the density, the permittivity and the bonds.", "properties": {}}, "caveats": ["The potential feels no long-range field, and it sets where the ions near the interface end up, and so the interface's dipole. Melting eight pairs again in r²SCAN moved their mean barriers by up to 0.7 eV, and the standard errors leave that out.", "A stack has a gap if r²SCAN gives it over 0.3 eV at its one k-point. The others are averaged in, and the mean is unsound if they are the majority.", "By our own rule, a cell is partly crystallised if its cations' strongest Bragg peak is over half a perfect crystal's. Glassy ones have 0.15 to 0.4 of it, and some lie between.", "The hybrid's gaps of these glasses can miss those of real films by about 2 eV either way. Silica's is 9.9 eV against a measured 8.9 (Afanas'ev and Stesmans, 2000)."], "against_photoemission": "This very pair wasn't compared. In the check's AlLaO₃ on GaAs, the insulator's conduction edge over the channel's valence edge is 0.48 eV above one group's measured value, and the barrier for holes is 0.13 eV below what follows from that group's gap of the insulator. This design may miss by another amount.", "this_stack": {"electron_barrier_ev": 2.145, "hole_barrier_ev": 2.589, "r2scan_gap_at_one_k_point_ev": 1.798}, "mean_of_all_stacks": {"electron_barrier_ev": 2.016, "hole_barrier_ev": 2.72, "percent_with_a_gap": 100.0}, "partly_crystallised": false, "strongest_bragg_peak_of_the_cations": 0.227, "mean_atom_of_the_channel_faces": {"bonds_to_insulator_anions": 2.0, "bonds_to_insulator_cations": 0.062, "bonds_along_the_face": 0.0, "share_with_under_four_bonds": 0.062}, "largest_force_left_ev_angstrom": 0.12, "quench_ps": 13.8, "structure_from_learned_potential": {"lattice_angstrom": [[11.336, 0.0, 0.0], [0.0, 11.336, 0.0], [0.0, 0.0, 32.169]], "sites_fractional": [["Ga", 0.0239, 0.0121, 0.4356], ["Ga", 0.2278, 0.2318, 0.4364], ["Ga", 0.9667, 0.4767, 0.4433], ["Ga", 0.2769, 0.7847, 0.4445], ["Ga", 0.4798, 0.9939, 0.4414], ["Ga", 0.7765, 0.2585, 0.4459], ["Ga", 0.5204, 0.5171, 0.4439], ["Ga", 0.7303, 0.7422, 0.4426], ["As", 0.1213, 0.3834, 0.3977], ["As", 0.3737, 0.1272, 0.3948], ["As", 0.1317, 0.8701, 0.3956], ["As", 0.3772, 0.6288, 0.4001], ["As", 0.6302, 0.3709, 0.4022], ["As", 0.8776, 0.1258, 0.3966], ["As", 0.6241, 0.8829, 0.3989], ["As", 0.8712, 0.627, 0.3995], ["Ga", 0.0001, 0.2521, 0.3522], ["Ga", 0.2508, 0.0007, 0.3512], ["Ga", 0.9996, 0.7478, 0.3529], ["Ga", 0.2527, 0.5047, 0.3533], ["Ga", 0.5034, 0.2529, 0.3535], ["Ga", 0.7508, 0.002, 0.3528], ["Ga", 0.5014, 0.7517, 0.3537], ["Ga", 0.7479, 0.4992, 0.354], ["As", 0.125, 0.125, 0.3084], ["As", 0.375, 0.375, 0.3084], ["As", 0.125, 0.625, 0.3084], ["As", 0.375, 0.875, 0.3084], ["As", 0.625, 0.125, 0.3084], ["As", 0.875, 0.375, 0.3084], ["As", 0.625, 0.625, 0.3084], ["As", 0.875, 0.875, 0.3084], ["Ga", 0.0, 0.0, 0.2643], ["Ga", 0.25, 0.25, 0.2643], ["Ga", 0.0, 0.5, 0.2643], ["Ga", 0.25, 0.75, 0.2643], ["Ga", 0.5, 0.0, 0.2643], ["Ga", 0.75, 0.25, 0.2643], ["Ga", 0.5, 0.5, 0.2643], ["Ga", 0.75, 0.75, 0.2643], ["As", 0.125, 0.375, 0.2203], ["As", 0.375, 0.125, 0.2203], ["As", 0.125, 0.875, 0.2203], ["As", 0.375, 0.625, 0.2203], ["As", 0.625, 0.375, 0.2203], ["As", 0.875, 0.125, 0.2203], ["As", 0.625, 0.875, 0.2203], ["As", 0.875, 0.625, 0.2203], ["Ga", 0.0, 0.25, 0.1762], ["Ga", 0.25, 0.0, 0.1762], ["Ga", 0.0, 0.75, 0.1762], ["Ga", 0.25, 0.5, 0.1762], ["Ga", 0.5, 0.25, 0.1762], ["Ga", 0.75, 0.0, 0.1762], ["Ga", 0.5, 0.75, 0.1762], ["Ga", 0.75, 0.5, 0.1762], ["As", 0.125, 0.125, 0.1322], ["As", 0.375, 0.375, 0.1322], ["As", 0.125, 0.625, 0.1322], ["As", 0.375, 0.875, 0.1322], ["As", 0.625, 0.125, 0.1322], ["As", 0.875, 0.375, 0.1322], ["As", 0.625, 0.625, 0.1322], ["As", 0.875, 0.875, 0.1322], ["Ga", 0.0001, 0.004, 0.0886], ["Ga", 0.2527, 0.2535, 0.0857], ["Ga", 0.004, 0.4979, 0.086], ["Ga", 0.2453, 0.7571, 0.0881], ["Ga", 0.5081, 0.9978, 0.0891], ["Ga", 0.7507, 0.2492, 0.0891], ["Ga", 0.494, 0.5058, 0.0885], ["Ga", 0.7506, 0.7468, 0.0881], ["As", 0.1306, 0.3824, 0.035], ["As", 0.4028, 0.1388, 0.0459], ["As", 0.139, 0.8989, 0.0442], ["As", 0.3628, 0.6308, 0.0421], ["As", 0.6392, 0.3957, 0.0496], ["As", 0.87, 0.1196, 0.0441], ["As", 0.6255, 0.8672, 0.0432], ["As", 0.8887, 0.6382, 0.0424], ["Ga", 0.9866, 0.2484, 0.9999], ["Ga", 0.3005, 0.001, 0.0027], ["Ga", 0.0069, 0.7829, 0.0019], ["Ga", 0.2141, 0.5752, 0.989], ["Ga", 0.528, 0.2766, 0.0035], ["Ga", 0.7745, 0.9649, 0.0008], ["Ga", 0.4741, 0.7691, 0.0004], ["Ga", 0.7785, 0.4969, 0.0026], ["La", 0.2888, 0.5309, 0.6037], ["La", 0.2364, 0.4763, 0.8426], ["Al", 0.9388, 0.5044, 0.6623], ["O", 0.1458, 0.2621, 0.7119], ["La", 0.9866, 0.1611, 0.5162], ["O", 0.0256, 0.7677, 0.7805], ["O", 0.3665, 0.9023, 0.4671], ["O", 0.0425, 0.3778, 0.8497], ["O", 0.9009, 0.346, 0.4679], ["O", 0.644, 0.2281, 0.9664], ["O", 0.8313, 0.426, 0.7895], ["O", 0.6473, 0.4872, 0.7156], ["La", 0.0998, 0.2579, 0.6321], ["Al", 0.1527, 0.0913, 0.9299], ["Al", 0.8392, 0.1903, 0.5954], ["Al", 0.676, 0.1329, 0.921], ["La", 0.9094, 0.9965, 0.9073], ["O", 0.5037, 0.2048, 0.6648], ["O", 0.1731, 0.465, 0.5517], ["O", 0.1132, 0.6939, 0.9702], ["La", 0.2889, 0.9785, 0.6915], ["O", 0.1331, 0.6666, 0.8509], ["La", 0.697, 0.3144, 0.6674], ["O", 0.5815, 0.4941, 0.6353], ["La", 0.5085, 0.5309, 0.9184], ["O", 0.3777, 0.3623, 0.8837], ["O", 0.7347, 0.1753, 0.8074], ["O", 0.3997, 0.6824, 0.5656], ["La", 0.2521, 0.7248, 0.7813], ["O", 0.3043, 0.3446, 0.6384], ["O", 0.1419, 0.1204, 0.5647], ["O", 0.5056, 0.225, 0.8192], ["La", 0.2725, 0.3213, 0.9445], ["O", 0.2846, 0.2872, 0.486], ["Al", 0.085, 0.2261, 0.8482], ["La", 0.6366, 0.8593, 0.6406], ["O", 0.8712, 0.6348, 0.83], ["O", 0.1327, 0.1159, 0.461], ["O", 0.9547, 0.9691, 0.4859], ["O", 0.1894, 0.1794, 0.8862], ["O", 0.3932, 0.5797, 0.682], ["O", 0.2952, 0.9324, 0.5673], ["O", 0.5935, 0.754, 0.8604], ["La", 0.5344, 0.1213, 0.74], ["O", 0.3533, 0.9035, 0.8786], ["O", 0.0922, 0.0086, 0.7342], ["O", 0.1107, 0.948, 0.9205], ["O", 0.9844, 0.7018, 0.5676], ["O", 0.8997, 0.9792, 0.7853], ["La", 0.9652, 0.4895, 0.5606], ["O", 0.2713, 0.5359, 0.9364], ["O", 0.7106, 0.0145, 0.8717], ["O", 0.213, 0.5041, 0.7719], ["O", 0.1998, 0.6796, 0.6386], ["Al", 0.5595, 0.8079, 0.7377], ["La", 0.0016, 0.7793, 0.6351], ["O", 0.7382, 0.1951, 0.4971], ["O", 0.2704, 0.7864, 0.7146], ["O", 0.6848, 0.5004, 0.553], ["O", 0.118, 0.9512, 0.6383], ["O", 0.5975, 0.7116, 0.6944], ["O", 0.5464, 0.1524, 0.8907], ["O", 0.9636, 0.1321, 0.8495], ["O", 0.5492, 0.8843, 0.5683], ["O", 0.9328, 0.6447, 0.6853], ["La", 0.7902, 0.6222, 0.7421], ["O", 0.9706, 0.1936, 0.7637], ["O", 0.7068, 0.0034, 0.9499], ["O", 0.8951, 0.1855, 0.6466], ["O", 0.5104, 0.9339, 0.711], ["La", 0.3341, 0.1025, 0.5197], ["La", 0.2482, 0.4998, 0.4897], ["La", 0.8851, 0.0503, 0.7021], ["La", 0.2136, 0.7817, 0.9071], ["O", 0.7193, 0.1606, 0.7143], ["O", 0.4464, 0.3759, 0.9685], ["Al", 0.2013, 0.0151, 0.5989], ["La", 0.3293, 0.0535, 0.8262], ["La", 0.5847, 0.6767, 0.532], ["O", 0.014, 0.5524, 0.4908], ["O", 0.8307, 0.4937, 0.6232], ["O", 0.1754, 0.2145, 0.8033], ["O", 0.8721, 0.3605, 0.9839], ["Al", 0.149, 0.1515, 0.7523], ["O", 0.0636, 0.4589, 0.6331], ["O", 0.3786, 0.8828, 0.9742], ["O", 0.6207, 0.635, 0.4603], ["O", 0.4643, 0.4856, 0.4972], ["O", 0.2741, 0.1124, 0.9616], ["O", 0.54, 0.9982, 0.8094], ["O", 0.4373, 0.2245, 0.571], ["Al", 0.3995, 0.2211, 0.6251], ["O", 0.8953, 0.4126, 0.7026], ["O", 0.4026, 0.8222, 0.6394], ["Al", 0.0472, 0.9231, 0.7789], ["La", 0.5964, 0.3191, 0.537], ["O", 0.4642, 0.7523, 0.7771], ["Al", 0.7559, 0.327, 0.9494], ["O", 0.9383, 0.842, 0.8626], ["Al", 0.5215, 0.6716, 0.8205], ["O", 0.6317, 0.5828, 0.799], ["O", 0.1848, 0.9216, 0.8062], ["La", 0.3172, 0.3894, 0.7135], ["O", 0.7009, 0.2579, 0.5951], ["Al", 0.9963, 0.7237, 0.8331], ["Al", 0.5067, 0.2919, 0.8681], ["O", 0.8969, 0.8783, 0.9758], ["La", 0.5309, 0.89, 0.9087], ["O", 0.6152, 0.4032, 0.8681], ["Al", 0.698, 0.5486, 0.605], ["O", 0.1975, 0.7091, 0.4856], ["O", 0.764, 0.7968, 0.496], ["O", 0.0342, 0.1689, 0.9528], ["O", 0.524, 0.072, 0.49], ["O", 0.842, 0.0637, 0.5638], ["La", 0.8368, 0.4534, 0.857], ["O", 0.6853, 0.7009, 0.6011], ["O", 0.9512, 0.2839, 0.5733], ["La", 0.7512, 0.8485, 0.8235], ["O", 0.3947, 0.6087, 0.8444], ["La", 0.0003, 0.7637, 0.5022], ["La", 0.6236, 0.3859, 0.784], ["La", 0.7029, 0.9919, 0.5192], ["Al", 0.882, 0.1275, 0.8027], ["Al", 0.6194, 0.1069, 0.8363], ["O", 0.5259, 0.7122, 0.9498], ["O", 0.791, 0.2351, 0.9081], ["O", 0.83, 0.8979, 0.6596], ["Al", 0.3203, 0.7169, 0.6697], ["O", 0.3089, 0.1023, 0.7488], ["O", 0.2892, 0.1087, 0.6316], ["O", 0.7116, 0.4784, 0.9482], ["La", 0.0124, 0.3877, 0.7585], ["Al", 0.5511, 0.5675, 0.6823], ["O", 0.7063, 0.8099, 0.7569], ["O", 0.4743, 0.3268, 0.7416], ["Al", 0.4033, 0.8307, 0.5833]]}, "structure_after_r2scan": {"lattice_angstrom": [[11.336, 0.0, 0.0], [0.0, 11.336, 0.0], [0.0, 0.0, 32.169]], "sites_fractional": [["Ga", 0.0265, 0.0012, 0.433], ["Ga", 0.2257, 0.2288, 0.4387], ["Ga", 0.961, 0.4678, 0.4431], ["Ga", 0.2686, 0.7762, 0.4417], ["Ga", 0.4694, 0.9924, 0.4408], ["Ga", 0.7727, 0.2473, 0.4447], ["Ga", 0.5155, 0.5058, 0.439], ["Ga", 0.7238, 0.7319, 0.4415], ["As", 0.1197, 0.3794, 0.3988], ["As", 0.3692, 0.1274, 0.3943], ["As", 0.1327, 0.8655, 0.3917], ["As", 0.3751, 0.625, 0.398], ["As", 0.6308, 0.363, 0.4], ["As", 0.8796, 0.1207, 0.3956], ["As", 0.6208, 0.8816, 0.3996], ["As", 0.8683, 0.6214, 0.3987], ["Ga", 0.9998, 0.2506, 0.3525], ["Ga", 0.2507, 0.0004, 0.3504], ["Ga", 0.9957, 0.7436, 0.3525], ["Ga", 0.2494, 0.5017, 0.3535], ["Ga", 0.5011, 0.2497, 0.3529], ["Ga", 0.7489, 0.9997, 0.3531], ["Ga", 0.5004, 0.7508, 0.3537], ["Ga", 0.746, 0.4963, 0.3534], ["As", 0.125, 0.125, 0.3084], ["As", 0.375, 0.375, 0.3084], ["As", 0.125, 0.625, 0.3084], ["As", 0.375, 0.875, 0.3084], ["As", 0.625, 0.125, 0.3084], ["As", 0.875, 0.375, 0.3084], ["As", 0.625, 0.625, 0.3084], ["As", 0.875, 0.875, 0.3084], ["Ga", 0.0, 0.0, 0.2643], ["Ga", 0.25, 0.25, 0.2643], ["Ga", 0.0, 0.5, 0.2643], ["Ga", 0.25, 0.75, 0.2643], ["Ga", 0.5, 0.0, 0.2643], ["Ga", 0.75, 0.25, 0.2643], ["Ga", 0.5, 0.5, 0.2643], ["Ga", 0.75, 0.75, 0.2643], ["As", 0.125, 0.375, 0.2203], ["As", 0.375, 0.125, 0.2203], ["As", 0.125, 0.875, 0.2203], ["As", 0.375, 0.625, 0.2203], ["As", 0.625, 0.375, 0.2203], ["As", 0.875, 0.125, 0.2203], ["As", 0.625, 0.875, 0.2203], ["As", 0.875, 0.625, 0.2203], ["Ga", 0.0, 0.25, 0.1762], ["Ga", 0.25, 0.0, 0.1762], ["Ga", 0.0, 0.75, 0.1762], ["Ga", 0.25, 0.5, 0.1762], ["Ga", 0.5, 0.25, 0.1762], ["Ga", 0.75, 0.0, 0.1762], ["Ga", 0.5, 0.75, 0.1762], ["Ga", 0.75, 0.5, 0.1762], ["As", 0.125, 0.125, 0.1322], ["As", 0.375, 0.375, 0.1322], ["As", 0.125, 0.625, 0.1322], ["As", 0.375, 0.875, 0.1322], ["As", 0.625, 0.125, 0.1322], ["As", 0.875, 0.375, 0.1322], ["As", 0.625, 0.625, 0.1322], ["As", 0.875, 0.875, 0.1322], ["Ga", 0.0016, 0.0025, 0.0876], ["Ga", 0.2494, 0.2547, 0.0859], ["Ga", 0.0024, 0.4992, 0.0867], ["Ga", 0.2453, 0.7565, 0.0874], ["Ga", 0.5058, 0.9985, 0.0886], ["Ga", 0.7525, 0.2467, 0.0888], ["Ga", 0.4921, 0.5067, 0.0888], ["Ga", 0.7511, 0.7469, 0.0883], ["As", 0.1301, 0.3878, 0.0378], ["As", 0.3936, 0.1358, 0.0456], ["As", 0.1398, 0.8959, 0.0423], ["As", 0.361, 0.6282, 0.0418], ["As", 0.6381, 0.3953, 0.0512], ["As", 0.8688, 0.1153, 0.0427], ["As", 0.6241, 0.865, 0.044], ["As", 0.886, 0.6359, 0.0426], ["Ga", 0.9879, 0.2549, 0.0032], ["Ga", 0.3021, 0.9946, 0.9991], ["Ga", 0.0062, 0.777, 0.0011], ["Ga", 0.2146, 0.5747, 0.9872], ["Ga", 0.5194, 0.2769, 0.0075], ["Ga", 0.7715, 0.9565, 1.0], ["Ga", 0.4793, 0.7606, 0.0002], ["Ga", 0.7729, 0.4963, 0.0024], ["La", 0.2495, 0.4813, 0.6052], ["La", 0.217, 0.421, 0.839], ["Al", 0.9102, 0.4564, 0.6588], ["O", 0.1125, 0.2056, 0.7081], ["La", 0.9655, 0.1353, 0.5133], ["O", 0.9881, 0.7165, 0.7811], ["O", 0.3559, 0.8962, 0.4643], ["O", 0.0132, 0.3381, 0.8408], ["O", 0.8924, 0.3378, 0.4684], ["O", 0.6377, 0.2201, 0.9721], ["O", 0.8045, 0.4017, 0.7855], ["O", 0.6142, 0.4387, 0.7118], ["La", 0.0652, 0.2107, 0.6307], ["Al", 0.1365, 0.0866, 0.9293], ["Al", 0.8114, 0.149, 0.5916], ["Al", 0.664, 0.128, 0.9287], ["La", 0.8838, 0.9525, 0.9024], ["O", 0.4689, 0.1731, 0.6654], ["O", 0.1448, 0.4331, 0.5485], ["O", 0.108, 0.6871, 0.9681], ["La", 0.257, 0.9342, 0.6895], ["O", 0.1136, 0.6072, 0.8465], ["La", 0.6676, 0.2675, 0.6641], ["O", 0.5504, 0.4492, 0.6317], ["La", 0.4967, 0.5153, 0.9175], ["O", 0.3676, 0.3334, 0.8867], ["O", 0.7099, 0.1375, 0.8072], ["O", 0.3593, 0.6318, 0.5561], ["La", 0.2235, 0.6681, 0.7774], ["O", 0.2677, 0.294, 0.6365], ["O", 0.1175, 0.0824, 0.5631], ["O", 0.4831, 0.1901, 0.8223], ["La", 0.2628, 0.308, 0.9479], ["O", 0.2885, 0.2711, 0.4884], ["Al", 0.0574, 0.1887, 0.845], ["La", 0.6004, 0.8141, 0.637], ["O", 0.8408, 0.6, 0.8401], ["O", 0.1287, 0.1083, 0.4604], ["O", 0.9556, 0.9462, 0.4808], ["O", 0.167, 0.1633, 0.8826], ["O", 0.3605, 0.5306, 0.6797], ["O", 0.2571, 0.8824, 0.5631], ["O", 0.5525, 0.7066, 0.8591], ["La", 0.5061, 0.0765, 0.7395], ["O", 0.3257, 0.8778, 0.8796], ["O", 0.0604, 0.9546, 0.7356], ["O", 0.0818, 0.9471, 0.922], ["O", 0.9571, 0.6665, 0.5686], ["O", 0.8737, 0.9294, 0.7909], ["La", 0.9377, 0.4565, 0.5561], ["O", 0.2687, 0.5211, 0.937], ["O", 0.6901, 0.951, 0.8636], ["O", 0.1837, 0.4484, 0.7672], ["O", 0.1661, 0.6355, 0.6378], ["Al", 0.5292, 0.7675, 0.7341], ["La", 0.9718, 0.7384, 0.6353], ["O", 0.7318, 0.1693, 0.4927], ["O", 0.2419, 0.7417, 0.7115], ["O", 0.6594, 0.4589, 0.5495], ["O", 0.0857, 0.916, 0.6364], ["O", 0.5658, 0.6644, 0.6925], ["O", 0.5493, 0.1226, 0.8922], ["O", 0.9348, 0.0975, 0.8496], ["O", 0.5125, 0.8339, 0.564], ["O", 0.9053, 0.5948, 0.6833], ["La", 0.7544, 0.5809, 0.7352], ["O", 0.9405, 0.1432, 0.7624], ["O", 0.7031, 0.991, 0.9483], ["O", 0.8604, 0.136, 0.6434], ["O", 0.4802, 0.8917, 0.706], ["La", 0.306, 0.0744, 0.5193], ["La", 0.2486, 0.5012, 0.495], ["La", 0.8531, 0.0046, 0.7001], ["La", 0.1623, 0.7712, 0.8966], ["O", 0.6882, 0.1137, 0.7119], ["O", 0.4406, 0.3695, 0.9706], ["Al", 0.1738, 0.9711, 0.5963], ["La", 0.3003, 0.0157, 0.8242], ["La", 0.5651, 0.6393, 0.5296], ["O", 0.9958, 0.5467, 0.4906], ["O", 0.8017, 0.4496, 0.6201], ["O", 0.1451, 0.1657, 0.8002], ["O", 0.8672, 0.3596, 0.9864], ["Al", 0.1131, 0.1012, 0.7503], ["O", 0.0367, 0.4142, 0.63], ["O", 0.3957, 0.8823, 0.9754], ["O", 0.6129, 0.6243, 0.4569], ["O", 0.4583, 0.4688, 0.4912], ["O", 0.2714, 0.0936, 0.9556], ["O", 0.5022, 0.9673, 0.8102], ["O", 0.4106, 0.19, 0.5701], ["Al", 0.3708, 0.178, 0.6235], ["O", 0.8667, 0.3593, 0.6975], ["O", 0.3723, 0.7659, 0.6338], ["Al", 0.0187, 0.871, 0.7811], ["La", 0.5664, 0.2779, 0.5316], ["O", 0.432, 0.7191, 0.7735], ["Al", 0.7499, 0.3188, 0.9536], ["O", 0.9577, 0.791, 0.868], ["Al", 0.4892, 0.6334, 0.8154], ["O", 0.606, 0.5552, 0.793], ["O", 0.1553, 0.867, 0.8093], ["La", 0.2907, 0.329, 0.7116], ["O", 0.6693, 0.2068, 0.5901], ["Al", 0.9761, 0.6688, 0.8339], ["Al", 0.4938, 0.2603, 0.87], ["O", 0.8889, 0.8645, 0.9757], ["La", 0.5099, 0.8645, 0.9052], ["O", 0.5998, 0.3742, 0.867], ["Al", 0.6685, 0.5028, 0.602], ["O", 0.1846, 0.6989, 0.4809], ["O", 0.7546, 0.7809, 0.4954], ["O", 0.0556, 0.1972, 0.956], ["O", 0.5068, 0.0651, 0.4914], ["O", 0.8246, 0.0253, 0.559], ["La", 0.8164, 0.4068, 0.8566], ["O", 0.6551, 0.6555, 0.599], ["O", 0.9221, 0.2468, 0.5716], ["La", 0.7267, 0.7829, 0.8213], ["O", 0.3625, 0.559, 0.8319], ["La", 0.9902, 0.7487, 0.5056], ["La", 0.5966, 0.3503, 0.7838], ["La", 0.6789, 0.9639, 0.5175], ["Al", 0.8539, 0.0809, 0.8027], ["Al", 0.5979, 0.0658, 0.8366], ["O", 0.5255, 0.695, 0.9504], ["O", 0.7795, 0.2246, 0.9121], ["O", 0.7948, 0.852, 0.6585], ["Al", 0.2903, 0.6698, 0.6673], ["O", 0.2777, 0.0569, 0.7462], ["O", 0.2719, 0.0559, 0.6279], ["O", 0.7016, 0.4675, 0.9491], ["La", 0.981, 0.3423, 0.7553], ["Al", 0.5182, 0.5205, 0.679], ["O", 0.6752, 0.7763, 0.7537], ["O", 0.4456, 0.2798, 0.7449], ["Al", 0.3658, 0.7786, 0.5776]]}, "definitions": "The barrier for holes is the channel's valence edge less the insulator's, and that for electrons is the insulator's conduction edge less the channel's. By our own rule, the glass's valence edge passes over one filled level for every 20 anions, which in oxides usually puts it 0.2 to 0.7 eV under the highest, and with nitrogen can put it further. Its conduction edge passes over up to as many empty levels that are spread over fewer than ten atoms.", "run_times": ["r²SCAN and HSE06 on the channel's crystal in our DFT code (8 atoms): 46 s on 16 vCPUs (Intel Xeon).", "melt, quench and vibrations of the glass with PET-MAD, 6 runs (100 atoms): 806 to 864 s each on 4 vCPUs (Intel Xeon).", "r²SCAN relaxation of the glass in our DFT code, 6 runs (100 atoms): 93 to 363 s each on 16 vCPUs (AMD EPYC, Intel Xeon).", "levels of the glass in our DFT code, once with HSE06 and twice with dielectric-dependent PBE0, 6 runs (100 atoms): 216 to 385 s each on 16 vCPUs (AMD EPYC).", "melt and quench of the insulator on the channel with PET-MAD, 10 runs (225 atoms): 512 to 1,559 s each on 16 vCPUs (AMD EPYC, Intel Xeon).", "r²SCAN relaxation of the stack in our DFT code, 10 runs (225 atoms): 307 to 963 s each on 16 vCPUs (AMD EPYC, Intel Xeon)."]}